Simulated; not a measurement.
{"formula": "YVO4", "space_group": "P4/nbm", "property": "effective masses", "method": {"name": "r²SCAN without spin–orbit coupling or phonons, as the bare bands' conductivity masses, averaged over each edge's carriers at 300 K", "program": "The DFT code and BoltzTraP2 26.3.1", "known_error": "We have no test on bands as narrow as its holes', whose masses depend strongly on the functional, and whose real carriers often hop as small polarons, while in our tests the electrons' masses of 12 semiconductors were 8% off HSE06's."}, "notes": ["A carrier's mass is the harmonic mean over directions.", "The distance to the next band is the least at one k-point, among the states within 0.1 eV of the edge.", "The remaining notes are on the crystal's structure and ground state.", "In our tests on thirteen oxides of pentavalent V, the gap in r²SCAN was from 13% narrower than the measured one to 30% wider, and more often wider."], "values": {"electron_mass_mₑ": 1.5, "electron_masses_by_direction_mₑ": {"in the ab plane": 1.7, "along c": 1.2}, "electron_density_of_states_mass_mₑ": 1.5, "effective_density_of_conduction_states_at_300_K_per_cm3": 4.5e+19, "conduction_bottom_at": "Γ", "distance_to_the_next_conduction_band_eV": 0.19, "hole_mass_mₑ": 3.9, "hole_masses_by_direction_mₑ": {"in the ab plane": 2.8, "along c": 16}, "hole_density_of_states_mass_mₑ": 11, "effective_density_of_valence_states_at_300_K_per_cm3": 8.8e+20, "valence_top_at": "Γ", "distance_to_the_next_valence_band_eV": 0.0}, "structure": {"origin_choice": 2, "cell": {"a": 5.442, "c": 4.735}, "sites": [["Y", "2a", 0.25, 0.25, 0], ["V", "2d", 0.75, 0.25, 0.5], ["O", "8m", 0.0795, 0.9205, 0.2618]], "relaxed_in": "r²SCAN", "starting_structure": "a calculated one from the Open Quantum Materials Database"}, "ground_state": {"method": "r²SCAN", "program": "dft", "energy_above_hull_meV_per_atom": 77, "magnetic_order": "none"}, "notes_on_the_results": {"notes": ["Two bands meet at the valence top, to within 5 meV.", "The remaining notes are on the crystal's structure and ground state.", "The crystal's relaxation began in space group P2/c with 12 atoms in the primitive cell, and ended within 0.03 Å of the higher symmetry of space group P4/nbm.", "The crystal lies 77 meV per atom above another structure of this formula, a measured one (COD 9009764) in space group I4_1/amd."]}, "run_times": {"this_property": ["r²SCAN single point with band energies, 3 runs (12 atoms, 72 k-points): from 6 s (bands at 1 k-point) to 11 s (bands at 48 k-points) on 4 vCPUs (AMD EPYC), summing to 25 s.", "r²SCAN single point with band energies, 4 runs (12 atoms, 72 k-points): from 7 s (bands at 253 k-points) to 8 s (bands at 320 k-points) on 16 vCPUs (AMD EPYC), summing to 30 s.", "BoltzTraP2, band interpolation and Boltzmann transport (12 atoms, 6 bands, 550 irreducible k-points): 19 s on 4 vCPUs (AMD EPYC).", "Together these used 11 vCPU-minutes."]}}